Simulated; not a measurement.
{"formula": "Ce2AuP2O", "space_group": "P-1", "property": "refractive index and optical absorption", "method": {"name": "r²SCAN by independent particles, moved to HSE06's gap, without excitons, local fields, phonons or spin–orbit coupling", "program": "dft", "known_error": "We have no test on magnets, and in our tests on 54 other crystals with direct gaps over 1.2 eV, it missed the refractive index measured below the gap by 3% on average."}, "notes": ["Spin–orbit coupling, which is left out, splits a partly filled f shell, and may change the gap and this spectrum markedly.", "The onsets share the error of HSE06's gap. We have no test on such magnets, and in our tests on 44 magnetic insulators of 3d metals HSE06 missed the measured gap by 0.7 eV on average.", "Coordinates of k are in the reciprocal axes of the conventional cell.", "The remaining notes are on the crystal's structure and ground state.", "r²SCAN leaves the 4f electron of trivalent Ce at the Fermi level, which can make an insulator a metal. A partly filled 4f shell has several states in r²SCAN, and a calculation can end in one that is up to 0.1 eV per atom above the lowest.", "Beside the open 4f shell of trivalent Ce, Eu or Yb, the gap in r²SCAN usually opens at the 4f levels, and was 4 to 8 times too narrow in our tests on five oxides.", "r²SCAN can choose the wrong magnetic order, or give one to a crystal that really has none."], "caution": "The crystal's structure or ground state is in some doubt; see the notes after the results.", "structure": {"cell": {"a": 4.242, "b": 7.897, "c": 7.942, "alpha": 77.72, "beta": 75.15, "gamma": 75.28}, "sites": [["Ce", "2i", 0.1356, 0.1863, 0.0464], ["Ce", "2i", 0.1827, 0.7654, 0.3848], ["Au", "2i", 0.404, 0.3724, 0.2949], ["P", "2i", 0.1519, 0.4745, 0.7332], ["P", "2i", 0.4265, 0.954, 0.6429], ["O", "2i", 0.274, 0.8718, 0.0764]], "relaxed_in": "r²SCAN", "starting_structure": "a measured one from the Crystallography Open Database"}, "values": {"refractive_index_at_long_wavelengths": 4.08, "electronic_permittivity": 16.6, "refractive_index_at_589_nm": 3.95, "refractive_index_at_589_nm_by_polarisation": {"at 42° from c": 3.68, "at 50° from b": 3.91, "at 5° from a": 4.27}, "birefringence_at_long_wavelengths": 0.75, "birefringence_at_589_nm": 0.591, "abbe_number": null, "onset_of_direct_absorption_at_1_per_μm_eV": 0.64, "onset_above_band_gap_eV": 0.27, "onset_of_direct_absorption_at_10_per_μm_eV": 0.76, "direct_absorption_at_589_nm_per_μm": 27, "efficiency_of_an_ideal_solar_cell_0.5_μm_thick_by_direct_absorption_percent": 7.4}, "ground_state": {"method": "r²SCAN", "program": "dft", "energy_above_hull_meV_per_atom": 0, "magnetic_order": "ferromagnetic", "kind_of_order_is_decided_in_this_method": false}, "notes_on_the_results": {"notes": ["Every transition is moved up by 0.44 eV, which makes the least direct gap 0.63 eV, as in HSE06. The band gap in HSE06 is 0.37 eV, and without a phonon or the flip of a spin nothing is absorbed between the two.", "The transition across r²SCAN's least direct gap, at a point near k = (0.08, 0.17, −0.33), is weak: its Kane energy 2|p|²/m is 0.09 eV, as a mean over polarisations. That is summed over the 2 transitions within about 0.03 eV of the lowest. The first transition at that point whose mean Kane energy is 1 eV or more lies 0.68 eV higher.", "The polarisations' onsets lie close together: their spread, from where one reaches 1 per μm to where all do, is 0.03 eV.", "Up to 8 eV, the mean ε₂, smoothed, has peaks of 12 at 0.9 eV and 11 at 3.0 eV.", "Light of 589 nm lies above the direct gap, so the index there is the real part of a complex one, which we haven't tested and which can change fast with the wavelength. The mean index doesn't rise from 656 nm to 486, where it is 3.87 and 3.62, so it has no Abbe number.", "Sunlight (AM1.5G) offers 67.3 mA/cm² above the band gap of 0.37 eV, of which a film 500 nm thick on a mirror, with no reflection at its front, absorbs 61.2 by direct transitions. With only the radiative loss of a perfect absorber with that gap, a film's efficiency would be 7.4%. That is as uncertain as the absorption near the edge.", "The shift exceeds the gap that it corrects, so the strength of the absorption near the edge is uncertain. Where that absorption is strong, the index is uncertain too, even at long wavelengths. In a magnet one shift for all transitions is crude, and those within an ion's own shell, which colour many such crystals, are missing. Local fields, which are strong in a molecule or a molecular ion, would lower the index most along its bonds, and can halve the birefringence. If p, d or f levels of Au form a band edge, spin–orbit coupling mixes them, which can brighten a weak or forbidden transition, though not one that parity forbids. r²SCAN misplaces the f levels of Ce, so the transitions from or to them are unreliable.", "The remaining notes are on the crystal's structure and ground state.", "The crystal's relaxation began in space group C2/m with 12 atoms in the primitive cell, and didn't keep that symmetry.", "The magnetic order is undecided, since an order that lay near or below parallel spins in rougher runs has no final run on this structure."]}, "run_times": {"this_property": ["HSE06 single point with band energies, 7 runs (12 atoms, 40 k-points, spin-polarised): from 20 min (bands at 10 k-points) to 2.0 h (bands at 15 k-points) on 16 vCPUs (AMD EPYC), summing to 9.8 h.", "PBEsol+U single point, with its SCF unconverged, 2 runs (12 atoms, 12 k-points, spin-polarised): 5.6 to 6.2 min each on 4 vCPUs (AMD EPYC).", "PBEsol+U single point, 2 runs (12 atoms, 12 k-points, spin-polarised): 23 s to 8.7 min each on 4 vCPUs (AMD EPYC).", "PBEsol+U search for the lowest filling of the orbitals (12 atoms, 12 k-points, spin-polarised, light settings): 47 s on 4 vCPUs (AMD EPYC).", "r²SCAN single point with independent-particle optics, with its SCF unconverged, 2 runs (12 atoms, 176 k-points, 96 empty bands, spin-polarised): 3.6 to 9.1 min each on 16 vCPUs (AMD EPYC).", "r²SCAN single point with independent-particle optics (12 atoms, 176 k-points, 96 empty bands, spin-polarised): 26 min on 32 vCPUs (AMD EPYC).", "r²SCAN single point with independent-particle optics (12 atoms, 176 k-points, 1 k-point for the optics, 64 empty bands, spin-polarised): 14 min on 16 vCPUs (AMD EPYC).", "Together these used 180 vCPU-hours."]}}